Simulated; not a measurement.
{"formula": "Sr2ZrIrO6", "space_group": "Fm-3m", "property": "band gap", "method": {"name": "HSE06, without phonons or spin–orbit coupling", "program": "dft", "known_error": "In our tests HSE06 and r²SCAN disagreed on which magnets are half-metals, as on Co₂MnSi and Co₂FeSi, and we have no test of one spin's gap against measurement."}, "notes": ["HSE06 exaggerates a metal's splitting of the spins, and can make a half-metal of one that really has no such gap, or no moments.", "The calculation keeps the crystal's symmetry, so it could miss a gap that needs orbitals or charges to order, or atoms to pair.", "Spin–orbit coupling, which is left out, can open a gap in a partly filled 4d or 5d shell.", "An atomic sphere holds only a third to three quarters of a 4d or 5d ion's spin.", "The remaining notes are on the crystal's structure and ground state.", "Without a U, r²SCAN can turn an insulating oxide or halide with moments into a metal.", "The magnetic orders were compared without spin–orbit coupling, which is strong on Ir, and can change which is lowest.", "r²SCAN can give a metal moments that are too large, or that the real one lacks, and can choose the wrong order."], "caution": "Some of these results are doubtful; see the notes after them.", "values": {"band_gap_eV": 0.0, "gap_of_one_spin_eV": 3.89, "sizes_of_the_largest_moments_within_atomic_spheres_μB": {"Ir": 0.51}}, "structure": {"cell": {"a": 8.074}, "sites": [["Sr", "8c", 0.25, 0.25, 0.25], ["Zr", "4a", 0, 0, 0], ["Ir", "4b", 0.5, 0.5, 0.5], ["O", "24e", 0.2547, 0, 0]], "relaxed_in": "r²SCAN", "starting_structure": "a calculated one from the Alexandria database"}, "ground_state": {"method": "r²SCAN", "program": "dft", "energy_above_hull_meV_per_atom": 10, "band_gap_eV": 0.0, "band_gap_with_spin_orbit_eV": 0.0, "magnetic_order": "ferromagnetic"}, "notes_on_the_results": {"notes": ["It is a half-metal in HSE06: the majority spin has a gap of 3.89 eV, with the Fermi level about 0.3 eV above the gap's lower edge.", "HSE06's state is the lower of two that were found with the d or f orbitals filled differently, by 31 meV per atom.", "In r²SCAN it is a half-metal too.", "The remaining notes are on the crystal's structure and ground state.", "The crystal lies 10 meV per atom above another structure of this formula, one built by analogy with a form of Sr₂LuIrO₆, in space group P2_1/c.", "The Ir ions lie on a symmetry axis and, by a rough count from the net moment, may have their d level partly filled. Uniform strains that split it led to no clearly lower state, but no run started from a Jahn–Teller distortion that alternates from ion to ion. So r²SCAN could have missed a gap that needs such a distortion, or an order of the orbitals or charges.", "Spin–orbit coupling takes the ground state's largest spin moment from 0.46 to 0.13 μB."]}, "run_times": {"this_property": ["HSE06 single point with band energies (10 atoms, 5×5×5 k-mesh, bands at 4 k-points, spin-polarised): 2.1 min on 16 vCPUs (AMD EPYC).", "PBEsol+U single point, 2 runs (10 atoms, 3×3×3 k-mesh, spin-polarised): 5 s each on 4 vCPUs (AMD EPYC).", "PBEsol+U search for the lowest filling of the orbitals (10 atoms, 3×3×3 k-mesh, spin-polarised, light settings): 17 s on 4 vCPUs (AMD EPYC).", "PBEsol+U single point, 2 runs (10 atoms, 3×3×3 k-mesh, spin-polarised): 6 to 8 s each on 4 vCPUs (AMD EPYC).", "HSE06 single point with band energies (10 atoms, 5×5×5 k-mesh, bands at 4 k-points, spin-polarised): 37 s on 16 vCPUs (AMD EPYC).", "Together these used 47 vCPU-minutes."]}}